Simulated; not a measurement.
{"material": "amorphous SrO on InAlAs₂", "family": "amorphous insulators on silicon, germanium and other cubic channels", "design": {"channel": "InAlAs2", "host": "Sr", "guest": null, "share": 0.4, "nitrogen": 0}, "what": "one periodic stack of amorphous SrO and InAlAs₂(001), with two interfaces", "formula": "Al24In24Sr69As40O81", "method": "A stack is periodic, with two abrupt interfaces on InAlAs₂(001), and has no native oxide, interlayer, hydrogen or fixed charge. Both of the channel's faces end in Al and In. The insulator has just enough extra anions to take the electrons of the faces' cut bonds. The channel is an unstrained, ordered cell of eight atoms, and not a random alloy. The insulator was melted and quenched between the faces by the learned potential PET-MAD, with every mass set to 25 u, under restraints that keep the channel whole, its back bonds free of anions, the anions apart and the film unpolarised. Then r²SCAN relaxed it for up to about eight steps at one k-point, with the channel's inner planes held, and lined up the two sides by the potentials at their atoms. The insulator's edges are medians over 6 cells of the glass alone, which PET-MAD quenched and r²SCAN relaxed. They are from PBE0 with 1/ε∞ of exact exchange, in one snapshot of PET-MAD's zero-point and 300 K vibrations. The channel's edges are HSE06's at r²SCAN's lattice, with the valence edge raised as spin–orbit coupling raises r²SCAN's. The code is our DFT code, but for the channel's lattice and spin–orbit shift and the glass's ε∞, which are VASP's.", "check_against_measurements": {"summary": "This method failed its check, against internal photoemission from one group on 12 channels and photoemission from seven groups on silicon. Between channels, a change in the insulator's conduction edge over the channel's valence edge was 0.68 eV off (root mean square), where 0.5 was allowed and predicting no change gives 0.70. A change of insulator was 0.69 eV off for electrons, against 0.64, and 0.87 for holes, against 0.92. Without silica, both were about twice as far off as predicting no change. Against internal photoemission, the conduction edges of insulators other than silica lay 0.5 eV too low on silicon, on average, and 0.5 eV too high on germanium. Barriers for holes were 0.7 eV too high on average, and Al₂O₃'s and HfO₂'s on silicon 0.9 to 2.3 eV too high. Nine of the alloy channels weren't compared, SiGe among them. The channel's gap, which the barrier for electrons subtracts, is unchecked, as are the density, the permittivity and the bonds.", "properties": {}}, "caveats": ["The potential feels no long-range field, and it sets where the ions near the interface end up, and so the interface's dipole. Melting eight pairs again in r²SCAN moved their mean barriers by up to 0.7 eV, and the standard errors leave that out.", "A stack has a gap if r²SCAN gives it over 0.3 eV at its one k-point. The others are averaged in, and the mean is unsound if they are the majority.", "By our own rule, a cell is partly crystallised if its cations' strongest Bragg peak is over half a perfect crystal's. Glassy ones have 0.15 to 0.4 of it, and some lie between.", "The hybrid's gaps of these glasses can miss those of real films by about 2 eV either way. Silica's is 9.9 eV against a measured 8.9 (Afanas'ev and Stesmans, 2000)."], "this_stack": {"electron_barrier_ev": 0.736, "hole_barrier_ev": 2.028, "r2scan_gap_at_one_k_point_ev": 1.786}, "mean_of_all_stacks": {"electron_barrier_ev": 1.174, "hole_barrier_ev": 1.589, "percent_with_a_gap": 100.0}, "partly_crystallised": false, "strongest_bragg_peak_of_the_cations": 0.279, "mean_atom_of_the_channel_faces": {"bonds_to_insulator_anions": 2.062, "bonds_to_insulator_cations": 0.0, "bonds_along_the_face": 0.0, "share_with_under_four_bonds": 0.062}, "largest_force_left_ev_angstrom": 0.291, "quench_ps": 13.8, "structure_from_learned_potential": {"lattice_angstrom": [[11.771, 0.0, 0.0], [0.0, 11.771, 0.0], [0.0, 0.0, 38.388]], "sites_fractional": [["Al", 0.997, 0.9841, 0.3839], ["In", 0.2835, 0.2749, 0.3833], ["Al", 0.0217, 0.5162, 0.3828], ["In", 0.2326, 0.7346, 0.3806], ["Al", 0.5379, 0.014, 0.3895], ["In", 0.7354, 0.2292, 0.3821], ["Al", 0.4886, 0.4895, 0.3835], ["In", 0.7818, 0.7654, 0.386], ["As", 0.1207, 0.372, 0.3458], ["As", 0.4009, 0.1236, 0.3486], ["As", 0.1183, 0.877, 0.3434], ["As", 0.3905, 0.6294, 0.3452], ["As", 0.6144, 0.3724, 0.3456], ["As", 0.8924, 0.1242, 0.3457], ["As", 0.6208, 0.8683, 0.3489], ["As", 0.8908, 0.6255, 0.3448], ["Al", 0.0025, 0.2509, 0.3071], ["In", 0.2577, 0.0073, 0.3074], ["Al", 0.0008, 0.7512, 0.3057], ["In", 0.2512, 0.5013, 0.3068], ["Al", 0.5012, 0.2495, 0.3065], ["In", 0.7516, 0.9999, 0.3079], ["Al", 0.5044, 0.7528, 0.3071], ["In", 0.7508, 0.5004, 0.3072], ["As", 0.1142, 0.125, 0.2683], ["As", 0.3858, 0.375, 0.2683], ["As", 0.1142, 0.625, 0.2683], ["As", 0.3858, 0.875, 0.2683], ["As", 0.6142, 0.125, 0.2683], ["As", 0.8858, 0.375, 0.2683], ["As", 0.6142, 0.625, 0.2683], ["As", 0.8858, 0.875, 0.2683], ["Al", 0.0, 0.0, 0.23], ["In", 0.25, 0.25, 0.23], ["Al", 0.0, 0.5, 0.23], ["In", 0.25, 0.75, 0.23], ["Al", 0.5, 0.0, 0.23], ["In", 0.75, 0.25, 0.23], ["Al", 0.5, 0.5, 0.23], ["In", 0.75, 0.75, 0.23], ["As", 0.1142, 0.375, 0.1916], ["As", 0.3858, 0.125, 0.1916], ["As", 0.1142, 0.875, 0.1916], ["As", 0.3858, 0.625, 0.1916], ["As", 0.6142, 0.375, 0.1916], ["As", 0.8858, 0.125, 0.1916], ["As", 0.6142, 0.875, 0.1916], ["As", 0.8858, 0.625, 0.1916], ["Al", 0.0, 0.25, 0.1533], ["In", 0.25, 0.0, 0.1533], ["Al", 0.0, 0.75, 0.1533], ["In", 0.25, 0.5, 0.1533], ["Al", 0.5, 0.25, 0.1533], ["In", 0.75, 0.0, 0.1533], ["Al", 0.5, 0.75, 0.1533], ["In", 0.75, 0.5, 0.1533], ["As", 0.1142, 0.125, 0.115], ["As", 0.3858, 0.375, 0.115], ["As", 0.1142, 0.625, 0.115], ["As", 0.3858, 0.875, 0.115], ["As", 0.6142, 0.125, 0.115], ["As", 0.8858, 0.375, 0.115], ["As", 0.6142, 0.625, 0.115], ["As", 0.8858, 0.875, 0.115], ["Al", 0.0028, 0.0019, 0.0752], ["In", 0.2501, 0.2484, 0.0765], ["Al", 0.9958, 0.5051, 0.0783], ["In", 0.2544, 0.7493, 0.0738], ["Al", 0.505, 0.9941, 0.0763], ["In", 0.7491, 0.2531, 0.0776], ["Al", 0.4881, 0.5108, 0.0763], ["In", 0.7402, 0.7619, 0.0754], ["As", 0.107, 0.3841, 0.0391], ["As", 0.3929, 0.1204, 0.038], ["As", 0.1217, 0.8847, 0.0329], ["As", 0.3929, 0.6336, 0.0318], ["As", 0.6217, 0.3952, 0.0428], ["As", 0.8903, 0.1357, 0.0379], ["As", 0.6, 0.8701, 0.0334], ["As", 0.8917, 0.6383, 0.0406], ["Al", 0.972, 0.2902, 0.9978], ["In", 0.287, 0.9777, 0.9914], ["Al", 0.012, 0.739, 0.9973], ["In", 0.2158, 0.5415, 0.0022], ["Al", 0.5334, 0.2531, 0.007], ["In", 0.7226, 0.0278, 0.0058], ["Al", 0.4456, 0.8148, 0.9419], ["In", 0.7651, 0.5086, 0.0033], ["O", 0.8559, 0.616, 0.7327], ["Sr", 0.0511, 0.1419, 0.7034], ["Sr", 0.7835, 0.0319, 0.8946], ["O", 0.3248, 0.4085, 0.7352], ["Sr", 0.7619, 0.4922, 0.4335], ["O", 0.5426, 0.8554, 0.5994], ["O", 0.7168, 0.9954, 0.4932], ["O", 0.9343, 0.8121, 0.9669], ["O", 0.2434, 0.107, 0.7409], ["O", 0.9535, 0.4402, 0.5756], ["Sr", 0.004, 0.4786, 0.9322], ["O", 0.7997, 0.4345, 0.6553], ["Sr", 0.8338, 0.0558, 0.5449], ["O", 0.1918, 0.7534, 0.7471], ["O", 0.1039, 0.4153, 0.4921], ["O", 0.7967, 0.0777, 0.6084], ["O", 0.8238, 0.1639, 0.7119], ["O", 0.005, 0.9216, 0.6936], ["Sr", 0.0087, 0.7394, 0.4418], ["O", 0.6901, 0.5632, 0.9582], ["Sr", 0.5885, 0.0547, 0.6088], ["O", 0.5941, 0.2653, 0.6139], ["Sr", 0.7177, 0.7913, 0.4899], ["O", 0.2904, 0.9934, 0.4938], ["O", 0.9322, 0.1422, 0.49], ["O", 0.4081, 0.3956, 0.8112], ["Sr", 0.7891, 0.2886, 0.8473], ["Sr", 0.3199, 0.0476, 0.6789], ["O", 0.4543, 0.684, 0.9233], ["Sr", 0.4816, 0.5044, 0.9535], ["Sr", 0.9765, 0.0205, 0.9684], ["Sr", 0.5094, 0.0048, 0.4832], ["O", 0.1626, 0.5815, 0.6541], ["O", 0.794, 0.7034, 0.4369], ["Sr", 0.3371, 0.6136, 0.6245], ["O", 0.4627, 0.3079, 0.9716], ["O", 0.0076, 0.9452, 0.5713], ["Sr", 0.3735, 0.2712, 0.6161], ["Sr", 0.6218, 0.4389, 0.7883], ["Sr", 0.1548, 0.1632, 0.9128], ["O", 0.3956, 0.4396, 0.6506], ["Sr", 0.3228, 0.178, 0.5289], ["O", 0.6325, 0.1659, 0.9882], ["Sr", 0.6016, 0.4655, 0.6293], ["O", 0.7354, 0.8512, 0.6637], ["Sr", 0.7938, 0.5074, 0.5381], ["O", 0.4604, 0.9546, 0.4224], ["O", 0.8755, 0.385, 0.9796], ["Sr", 0.532, 0.8365, 0.6635], ["O", 0.311, 0.8415, 0.957], ["O", 0.0976, 0.6419, 0.9755], ["O", 0.7852, 0.9993, 0.9559], ["Sr", 0.2759, 0.7789, 0.4948], ["Sr", 0.98, 0.7801, 0.7527], ["O", 0.3527, 0.5431, 0.4863], ["Sr", 0.3528, 0.8751, 0.5874], ["Sr", 0.7177, 0.235, 0.4869], ["O", 0.6505, 0.1899, 0.8943], ["Sr", 0.8147, 0.2819, 0.6061], ["Sr", 0.764, 0.1553, 0.777], ["Sr", 0.2087, 0.473, 0.4441], ["O", 0.2472, 0.4674, 0.9513], ["O", 0.0151, 0.024, 0.9029], ["O", 0.5176, 0.0589, 0.671], ["Sr", 0.2317, 0.4885, 0.5361], ["Sr", 0.8298, 0.0427, 0.4426], ["O", 0.2277, 0.2435, 0.4328], ["O", 0.816, 0.8152, 0.8868], ["O", 0.298, 0.0994, 0.9513], ["O", 0.7945, 0.8899, 0.7666], ["O", 0.7997, 0.2691, 0.4303], ["Sr", 0.9918, 0.7505, 0.5553], ["O", 0.264, 0.7867, 0.4311], ["Sr", 0.0554, 0.0815, 0.8406], ["Sr", 0.8391, 0.3734, 0.7163], ["Sr", 0.9584, 0.5023, 0.7774], ["Sr", 0.0172, 0.2614, 0.4401], ["Sr", 0.2106, 0.3992, 0.6832], ["Sr", 0.6455, 0.2116, 0.6789], ["Sr", 0.5063, 0.6008, 0.8647], ["Sr", 0.9033, 0.9128, 0.631], ["Sr", 0.4938, 0.5029, 0.7054], ["O", 0.3816, 0.4103, 0.4031], ["O", 0.6023, 0.3372, 0.7256], ["Sr", 0.7058, 0.3615, 0.9286], ["O", 0.565, 0.5498, 0.4168], ["Sr", 0.1408, 0.0872, 0.5996], ["O", 0.6018, 0.2326, 0.8061], ["O", 0.9261, 0.6828, 0.809], ["Sr", 0.4876, 0.6239, 0.5294], ["O", 0.0689, 0.7979, 0.4975], ["O", 0.7997, 0.7149, 0.5395], ["Sr", 0.7277, 0.7893, 0.9481], ["O", 0.3037, 0.6272, 0.8558], ["O", 0.0473, 0.34, 0.7248], ["O", 0.7772, 0.2667, 0.5458], ["O", 0.5779, 0.6378, 0.6606], ["O", 0.352, 0.0802, 0.5882], ["O", 0.6237, 0.5366, 0.5721], ["O", 0.12, 0.613, 0.3999], ["Sr", 0.8678, 0.8821, 0.8239], ["Sr", 0.1825, 0.3123, 0.7696], ["O", 0.9019, 0.8871, 0.4026], ["Sr", 0.7041, 0.6972, 0.7739], ["O", 0.5098, 0.7844, 0.4899], ["O", 0.1462, 0.4914, 0.8012], ["Sr", 0.4744, 0.7408, 0.43], ["Sr", 0.5203, 0.1101, 0.9388], ["Sr", 0.2327, 0.9285, 0.7724], ["O", 0.3132, 0.8446, 0.6511], ["Sr", 0.9957, 0.3027, 0.5298], ["Sr", 0.2666, 0.2799, 0.9808], ["Sr", 0.8039, 0.9621, 0.7093], ["O", 0.553, 0.9082, 0.9372], ["O", 0.5281, 0.6069, 0.7574], ["O", 0.8973, 0.709, 0.6188], ["Sr", 0.493, 0.2684, 0.8569], ["O", 0.1299, 0.1712, 0.5474], ["Sr", 0.1582, 0.7649, 0.6835], ["O", 0.8238, 0.3538, 0.7865], ["Sr", 0.4493, 0.2581, 0.7607], ["O", 0.8562, 0.0963, 0.8339], ["O", 0.0563, 0.2309, 0.9653], ["O", 0.0558, 0.6326, 0.8901], ["Sr", 0.4811, 0.3987, 0.4629], ["O", 0.5113, 0.2146, 0.4988], ["O", 0.1905, 0.1916, 0.6553], ["O", 0.1978, 0.2241, 0.8551], ["O", 0.0785, 0.9034, 0.811], ["Sr", 0.0842, 0.0086, 0.5092], ["Sr", 0.1239, 0.6854, 0.8302], ["O", 0.3097, 0.6809, 0.5603], ["O", 0.965, 0.4581, 0.4195], ["O", 0.3684, 0.363, 0.5605], ["Sr", 0.5698, 0.3347, 0.5501], ["Sr", 0.0014, 0.8176, 0.9087], ["Sr", 0.7802, 0.6562, 0.6757], ["Sr", 0.9785, 0.5292, 0.6284], ["Sr", 0.2583, 0.0209, 0.4311], ["Sr", 0.2494, 0.4258, 0.8501], ["O", 0.6737, 0.5906, 0.8277], ["O", 0.052, 0.0503, 0.4201], ["O", 0.6664, 0.4437, 0.4901], ["O", 0.6512, 0.091, 0.4052], ["Sr", 0.8372, 0.6082, 0.863], ["O", 0.8598, 0.4175, 0.8914], ["Sr", 0.2442, 0.6527, 0.9189], ["Sr", 0.3324, 0.5702, 0.7758], ["Sr", 0.6978, 0.7257, 0.5945], ["O", 0.528, 0.4278, 0.8957]]}, "structure_after_r2scan": {"lattice_angstrom": [[11.771, 0.0, 0.0], [0.0, 11.771, 0.0], [0.0, 0.0, 38.388]], "sites_fractional": [["Al", 0.983, 0.9807, 0.3841], ["In", 0.2794, 0.2682, 0.3824], ["Al", 0.0161, 0.5066, 0.3841], ["In", 0.222, 0.7265, 0.3808], ["Al", 0.5285, 0.0093, 0.3899], ["In", 0.7292, 0.225, 0.3838], ["Al", 0.4804, 0.4854, 0.3847], ["In", 0.769, 0.7583, 0.3854], ["As", 0.1173, 0.3683, 0.3456], ["As", 0.3986, 0.1204, 0.3478], ["As", 0.1113, 0.8749, 0.3443], ["As", 0.3854, 0.6271, 0.3459], ["As", 0.6107, 0.3705, 0.3468], ["As", 0.8869, 0.1255, 0.346], ["As", 0.613, 0.8654, 0.3486], ["As", 0.8877, 0.621, 0.3456], ["Al", 1.0, 0.2489, 0.307], ["In", 0.2539, 0.0031, 0.3079], ["Al", 0.9975, 0.7481, 0.3062], ["In", 0.2485, 0.4984, 0.3071], ["Al", 0.5003, 0.2482, 0.3068], ["In", 0.7483, 0.997, 0.3085], ["Al", 0.5001, 0.7494, 0.3072], ["In", 0.7479, 0.4974, 0.3077], ["As", 0.1142, 0.125, 0.2683], ["As", 0.3858, 0.375, 0.2683], ["As", 0.1142, 0.625, 0.2683], ["As", 0.3858, 0.875, 0.2683], ["As", 0.6142, 0.125, 0.2683], ["As", 0.8858, 0.375, 0.2683], ["As", 0.6142, 0.625, 0.2683], ["As", 0.8858, 0.875, 0.2683], ["Al", 0.0, 0.0, 0.23], ["In", 0.25, 0.25, 0.23], ["Al", 0.0, 0.5, 0.23], ["In", 0.25, 0.75, 0.23], ["Al", 0.5, 0.0, 0.23], ["In", 0.75, 0.25, 0.23], ["Al", 0.5, 0.5, 0.23], ["In", 0.75, 0.75, 0.23], ["As", 0.1142, 0.375, 0.1916], ["As", 0.3858, 0.125, 0.1916], ["As", 0.1142, 0.875, 0.1916], ["As", 0.3858, 0.625, 0.1916], ["As", 0.6142, 0.375, 0.1916], ["As", 0.8858, 0.125, 0.1916], ["As", 0.6142, 0.875, 0.1916], ["As", 0.8858, 0.625, 0.1916], ["Al", 0.0, 0.25, 0.1533], ["In", 0.25, 0.0, 0.1533], ["Al", 0.0, 0.75, 0.1533], ["In", 0.25, 0.5, 0.1533], ["Al", 0.5, 0.25, 0.1533], ["In", 0.75, 0.0, 0.1533], ["Al", 0.5, 0.75, 0.1533], ["In", 0.75, 0.5, 0.1533], ["As", 0.1142, 0.125, 0.115], ["As", 0.3858, 0.375, 0.115], ["As", 0.1142, 0.625, 0.115], ["As", 0.3858, 0.875, 0.115], ["As", 0.6142, 0.125, 0.115], ["As", 0.8858, 0.375, 0.115], ["As", 0.6142, 0.625, 0.115], ["As", 0.8858, 0.875, 0.115], ["Al", 0.0025, 0.0012, 0.075], ["In", 0.2496, 0.2486, 0.0761], ["Al", 0.9967, 0.5036, 0.0775], ["In", 0.2538, 0.7488, 0.0737], ["Al", 0.5032, 0.9949, 0.076], ["In", 0.7492, 0.2528, 0.0778], ["Al", 0.4868, 0.5117, 0.0762], ["In", 0.7405, 0.7607, 0.0753], ["As", 0.1057, 0.3805, 0.0379], ["As", 0.3886, 0.1178, 0.037], ["As", 0.1171, 0.88, 0.0321], ["As", 0.3912, 0.6345, 0.0318], ["As", 0.618, 0.3924, 0.0433], ["As", 0.8883, 0.1327, 0.0379], ["As", 0.5954, 0.8664, 0.0339], ["As", 0.8889, 0.6345, 0.0398], ["Al", 0.9691, 0.2826, 0.9973], ["In", 0.2796, 0.9707, 0.9902], ["Al", 0.0078, 0.7341, 0.9958], ["In", 0.2148, 0.5402, 0.0011], ["Al", 0.5291, 0.2525, 0.007], ["In", 0.7168, 0.0278, 0.0071], ["Al", 0.4357, 0.8084, 0.9334], ["In", 0.7606, 0.5015, 0.003], ["O", 0.813, 0.588, 0.7337], ["Sr", 0.0125, 0.1055, 0.7036], ["Sr", 0.7334, 0.0018, 0.8953], ["O", 0.279, 0.3797, 0.7389], ["Sr", 0.7548, 0.4837, 0.4343], ["O", 0.4946, 0.8154, 0.6018], ["O", 0.6925, 0.9809, 0.4942], ["O", 0.9263, 0.8039, 0.9654], ["O", 0.1887, 0.0756, 0.7422], ["O", 0.9782, 0.4866, 0.5614], ["Sr", 0.9786, 0.4613, 0.9308], ["O", 0.7705, 0.4044, 0.6524], ["Sr", 0.8126, 0.0238, 0.5455], ["O", 0.1424, 0.7304, 0.7494], ["O", 0.1157, 0.3516, 0.4924], ["O", 0.7518, 0.0332, 0.6054], ["O", 0.7744, 0.1379, 0.71], ["O", 0.9561, 0.8895, 0.693], ["Sr", 0.9954, 0.7387, 0.4391], ["O", 0.687, 0.5562, 0.9573], ["Sr", 0.5422, 0.0164, 0.6114], ["O", 0.5569, 0.2322, 0.6164], ["Sr", 0.692, 0.7756, 0.4899], ["O", 0.2641, 0.9887, 0.4933], ["O", 0.9086, 0.1268, 0.4935], ["O", 0.3802, 0.3864, 0.8162], ["Sr", 0.7515, 0.2654, 0.8489], ["Sr", 0.2838, 0.0177, 0.6821], ["O", 0.4343, 0.675, 0.9165], ["Sr", 0.4731, 0.503, 0.9509], ["Sr", 0.9593, 0.0129, 0.966], ["Sr", 0.4841, 0.9972, 0.486], ["O", 0.1287, 0.5492, 0.6542], ["O", 0.782, 0.6983, 0.4366], ["Sr", 0.3018, 0.5728, 0.6234], ["O", 0.4603, 0.3061, 0.9709], ["O", 0.9863, 0.9173, 0.5729], ["Sr", 0.3341, 0.2432, 0.6154], ["Sr", 0.5896, 0.4119, 0.7884], ["Sr", 0.1459, 0.1418, 0.912], ["O", 0.3615, 0.4041, 0.653], ["Sr", 0.2784, 0.1887, 0.5224], ["O", 0.6322, 0.1687, 0.9881], ["Sr", 0.5674, 0.4378, 0.6305], ["O", 0.695, 0.8146, 0.6605], ["Sr", 0.7651, 0.495, 0.541], ["O", 0.4518, 0.9499, 0.4232], ["O", 0.8679, 0.3751, 0.9801], ["Sr", 0.4906, 0.7975, 0.6656], ["O", 0.31, 0.8416, 0.9535], ["O", 0.0964, 0.6394, 0.9743], ["O", 0.7668, 0.9884, 0.9564], ["Sr", 0.2548, 0.7673, 0.4941], ["Sr", 0.9322, 0.7566, 0.7509], ["O", 0.3303, 0.5366, 0.4877], ["Sr", 0.3055, 0.8462, 0.5915], ["Sr", 0.7028, 0.2266, 0.4902], ["O", 0.6214, 0.1736, 0.8963], ["Sr", 0.7651, 0.2332, 0.6113], ["Sr", 0.7209, 0.1276, 0.7779], ["Sr", 0.1973, 0.4515, 0.4449], ["O", 0.2506, 0.4664, 0.9509], ["O", 0.0011, 0.0079, 0.9033], ["O", 0.4853, 0.0176, 0.6762], ["Sr", 0.1933, 0.4794, 0.537], ["Sr", 0.8095, 0.031, 0.444], ["O", 0.2186, 0.2279, 0.4304], ["O", 0.7915, 0.7952, 0.8872], ["O", 0.2944, 0.0943, 0.9506], ["O", 0.7531, 0.8704, 0.7655], ["O", 0.7875, 0.2598, 0.4331], ["Sr", 0.968, 0.7163, 0.5539], ["O", 0.2514, 0.7854, 0.4308], ["Sr", 0.0172, 0.0667, 0.8427], ["Sr", 0.808, 0.3432, 0.7155], ["Sr", 0.9091, 0.4833, 0.7813], ["Sr", 0.0088, 0.2433, 0.4427], ["Sr", 0.1725, 0.3662, 0.6844], ["Sr", 0.589, 0.1867, 0.6831], ["Sr", 0.4725, 0.5726, 0.859], ["Sr", 0.8713, 0.8779, 0.6305], ["Sr", 0.4488, 0.4746, 0.7083], ["O", 0.3741, 0.4037, 0.4039], ["O", 0.5518, 0.3098, 0.73], ["Sr", 0.6859, 0.3395, 0.9317], ["O", 0.5545, 0.5453, 0.4187], ["Sr", 0.1169, 0.0564, 0.6014], ["O", 0.5644, 0.21, 0.8096], ["O", 0.8861, 0.6656, 0.8093], ["Sr", 0.4549, 0.6204, 0.5336], ["O", 0.0471, 0.7821, 0.4968], ["O", 0.7669, 0.7051, 0.5413], ["Sr", 0.7176, 0.7758, 0.951], ["O", 0.2692, 0.6104, 0.8506], ["O", 0.0069, 0.3046, 0.7222], ["O", 0.7602, 0.2699, 0.5512], ["O", 0.5418, 0.6008, 0.6645], ["O", 0.3262, 0.0506, 0.5922], ["O", 0.5893, 0.5189, 0.5741], ["O", 0.1139, 0.6037, 0.4012], ["Sr", 0.8303, 0.8604, 0.824], ["Sr", 0.1285, 0.2847, 0.7696], ["O", 0.8844, 0.8843, 0.4008], ["Sr", 0.6629, 0.675, 0.7736], ["O", 0.4831, 0.7768, 0.4914], ["O", 0.101, 0.4638, 0.8014], ["Sr", 0.4582, 0.7371, 0.4304], ["Sr", 0.5077, 0.0937, 0.9433], ["Sr", 0.1886, 0.9031, 0.7754], ["O", 0.2714, 0.8219, 0.6552], ["Sr", 0.9741, 0.2893, 0.5321], ["Sr", 0.2616, 0.2773, 0.9788], ["Sr", 0.7503, 0.936, 0.7063], ["O", 0.5486, 0.8957, 0.9281], ["O", 0.4861, 0.5827, 0.7598], ["O", 0.8663, 0.6758, 0.6201], ["Sr", 0.462, 0.2554, 0.8618], ["O", 0.1008, 0.1547, 0.5519], ["Sr", 0.1174, 0.7328, 0.6845], ["O", 0.7878, 0.3221, 0.7857], ["Sr", 0.4033, 0.2398, 0.7685], ["O", 0.8159, 0.0715, 0.8352], ["O", 0.0503, 0.2258, 0.9633], ["O", 0.0313, 0.6123, 0.8895], ["Sr", 0.4717, 0.4008, 0.4643], ["O", 0.4892, 0.2113, 0.5006], ["O", 0.1546, 0.1608, 0.6568], ["O", 0.171, 0.205, 0.8537], ["O", 0.0413, 0.8831, 0.8166], ["Sr", 0.063, 0.9904, 0.5112], ["Sr", 0.0842, 0.6668, 0.8288], ["O", 0.2733, 0.6634, 0.5615], ["O", 0.9628, 0.4461, 0.4213], ["O", 0.3348, 0.3537, 0.5632], ["Sr", 0.5363, 0.3181, 0.5529], ["Sr", 0.9799, 0.8033, 0.9056], ["Sr", 0.7477, 0.6218, 0.675], ["Sr", 0.9551, 0.5012, 0.6229], ["Sr", 0.2437, 0.011, 0.4302], ["Sr", 0.2055, 0.4092, 0.8504], ["O", 0.6486, 0.565, 0.8259], ["O", 0.0354, 0.0379, 0.4223], ["O", 0.6594, 0.433, 0.4902], ["O", 0.6431, 0.0858, 0.4046], ["Sr", 0.7989, 0.5892, 0.8658], ["O", 0.8356, 0.3954, 0.8912], ["Sr", 0.2246, 0.6423, 0.9167], ["Sr", 0.2918, 0.5464, 0.7791], ["Sr", 0.6659, 0.7085, 0.5965], ["O", 0.5196, 0.4167, 0.8956]]}, "definitions": "The barrier for holes is the channel's valence edge less the insulator's, and that for electrons is the insulator's conduction edge less the channel's. By our own rule, the glass's valence edge passes over one filled level for every 20 anions, which in oxides usually puts it 0.2 to 0.7 eV under the highest, and with nitrogen can put it further. Its conduction edge passes over up to as many empty levels that are spread over fewer than ten atoms.", "run_times": ["r²SCAN and HSE06 on the channel's crystal in our DFT code (8 atoms): 322 s on 16 vCPUs (Intel Xeon).", "melt, quench and vibrations of the glass with PET-MAD, 6 runs (100 atoms): 852 to 1,405 s each on 4 vCPUs (AMD EPYC, Intel Xeon).", "r²SCAN relaxation of the glass in our DFT code, 6 runs (100 atoms): 129 to 1,080 s each on 16 vCPUs (AMD EPYC, Intel Xeon).", "levels of the glass in our DFT code, once with HSE06 and twice with dielectric-dependent PBE0, 6 runs (100 atoms): 289 to 394 s each on 16 vCPUs (AMD EPYC, Intel Xeon).", "melt and quench of the insulator on the channel with PET-MAD, 10 runs (238 atoms): 658 to 1,352 s each on 16 vCPUs (AMD EPYC, Intel Xeon).", "r²SCAN relaxation of the stack in our DFT code, 10 runs (238 atoms): 354 to 1,083 s each on 16 vCPUs (AMD EPYC, Intel Xeon)."]}